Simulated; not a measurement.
{"material": "amorphous C₅₈Si₄₂ at 2.582 g/cm³", "nominal_atomic_percent": {"C": 58.0, "Si": 42.0}, "how_its_cells_were_made": "Learned potentials (NEPs) cooled 6 melts of about 100 atoms (starting temperature 3600 to 4100 K) at 7.9 to 9 K/ps, at the stated density. Of several coolings of each, the amorphous one of lowest energy was annealed by the learned potential PET-MAD. The amorphous ones were 6 from the NEP fitted to PBEsol. VASP, in r²SCAN+rVV10 without spin, then relaxed each glass's atoms at 0 K. Springs hindered gas molecules from forming while it was hot. The density is an input. So fast a quench leaves far more dangling bonds than a real film has, and the composition may really crystallise or unmix.", "cell": "Number 6 of 6. One cell's values scatter about the glass's.", "atoms_in_the_cell": {"C": 58, "Si": 42}, "structure": {"method": "A learned potential's quench, last relaxed in r²SCAN+rVV10 by our DFT code.", "cubic_cell_side_angstrom": 10.646, "positions_angstrom": {"C": [[3.3, 1.08, 10.62], [6.28, 1.12, 8.84], [8.5, 5.71, 2.87], [7.17, 9.39, 4.16], [6.55, 7.32, 2.37], [9.96, 2.16, 5.03], [3.21, 1.66, 7.67], [8.08, 10.34, 7.06], [6.45, 8.58, 1.39], [3.29, 5.65, 3.37], [6.3, 4.17, 3.76], [5.99, 3.03, 6.77], [7.27, 0.77, 1.53], [1.48, 3.21, 9.54], [4.0, 3.48, 1.68], [8.68, 7.67, 1.22], [3.66, 4.87, 7.04], [6.91, 6.68, 5.6], [2.51, 3.36, 1.93], [0.6, 6.04, 8.36], [3.49, 2.86, 4.77], [9.17, 3.69, 8.55], [7.32, 4.11, 0.11], [4.98, 0.26, 5.82], [5.97, 6.04, 6.54], [7.83, 8.54, 0.57], [1.08, 3.83, 6.64], [5.88, 8.94, 8.38], [0.67, 8.14, 10.49], [3.4, 8.58, 8.88], [10.42, 4.84, 0.61], [4.68, 3.49, 9.58], [3.34, 8.27, 1.43], [0.75, 6.94, 2.53], [4.29, 8.29, 4.48], [8.09, 7.13, 2.45], [4.64, 5.59, 6.05], [5.91, 6.02, 1.74], [5.39, 6.21, 0.31], [9.94, 9.66, 2.51], [0.27, 10.22, 8.12], [2.81, 9.06, 7.53], [5.76, 8.82, 7.03], [6.48, 5.43, 7.87], [6.3, 1.5, 0.91], [0.49, 4.66, 3.94], [10.35, 1.08, 4.6], [2.56, 0.05, 10.12], [2.3, 10.47, 3.89], [2.45, 5.58, 0.36], [9.81, 7.76, 4.96], [8.47, 9.49, 10.16], [8.81, 4.82, 5.91], [4.73, 8.6, 9.26], [10.38, 7.25, 7.82], [10.59, 9.05, 5.45], [1.86, 6.83, 5.72], [4.67, 0.25, 2.83]], "Si": [[7.19, 4.67, 1.96], [1.15, 8.29, 6.78], [5.23, 3.63, 5.17], [5.15, 1.38, 7.32], [0.51, 10.21, 3.99], [7.8, 4.02, 7.31], [9.79, 10.22, 6.73], [4.1, 4.77, 0.13], [6.63, 5.61, 9.72], [1.43, 3.93, 0.51], [4.82, 4.85, 2.76], [4.19, 9.21, 6.19], [9.06, 4.08, 10.25], [2.75, 3.06, 6.5], [6.73, 10.0, 5.89], [2.07, 0.09, 8.24], [10.3, 5.36, 2.4], [3.52, 9.4, 3.01], [3.53, 6.66, 4.89], [0.34, 3.93, 8.32], [6.37, 10.17, 2.61], [3.09, 2.43, 9.34], [2.29, 4.03, 3.62], [2.39, 8.89, 10.52], [4.43, 1.51, 1.44], [8.94, 6.77, 6.34], [3.78, 0.92, 4.39], [10.17, 8.83, 9.15], [5.05, 4.16, 7.95], [1.88, 5.52, 7.04], [7.67, 5.24, 4.51], [7.29, 10.2, 8.76], [0.61, 6.6, 4.37], [4.94, 8.03, 0.39], [2.51, 6.62, 1.93], [0.94, 6.26, 10.14], [10.5, 8.15, 1.49], [6.25, 2.52, 10.03], [10.36, 3.89, 5.41], [6.1, 7.84, 4.21], [8.88, 10.56, 1.1], [8.77, 8.56, 3.64]]}}, "density": {"method": "It's an input.", "g_per_cm3": 2.58}, "pressure": {"method": "The static pressure at that density, in r²SCAN+rVV10 by our DFT code.", "known_error": "It was within 1.5 GPa of VASP's in 19 films. It depends on the quench, and isn't a prediction of a deposited film's stress.", "gpa": -5.4}, "thermal_conductivity": {"method": "Calculated by the harmonic theory of Allen and Feldman, in r²SCAN+rVV10 without spin, by our plane-wave PAW DFT code. That relaxed the cell's atoms again at its volume, to 0.003 eV/Å, and found its force constants by perturbation theory, at 500 eV and the k-point (¼, ¼, ¼). They were interpolated to 4×4×4 wavevectors. The long-ranged forces of the Born charges are left out in this cell, where the filled and empty levels at that k-point, which may be a defect's, lie within 0.5 eV, and the levels there are smeared by 0.05 eV. A mode's diffusivity sums its couplings to the others by the heat flux, and we gave that sum's delta function a Gaussian's standard deviation of 1.8 meV, which is four spacings of the lower half of the modes. The modes have Bose–Einstein statistics, and the structure is frozen at every temperature. Anharmonicity, the long free paths of sound waves, any electrons' heat and a film's interfaces are left out.", "known_error": "It failed its check, and can read far too low. For 17 films of silicon nitride, silicon and carbon at room temperature, it gave a median 0.7 of the measured value, and 0.4 to 1.0 for eight in ten. It told them apart no better than one constant does. Hydrogenated silicon came out at a third of the measured value, and a bulk diamond-like carbon at under a tenth. Three carbon films read 0.8 to 1.5 at room temperature, and 0.4 to 0.9 at 100 K.", "cautions": ["Some of these results are doubtful; see the notes after them."], "at_300_k_w_per_m_k": 1.19, "along_x_y_and_z_at_300_k_w_per_m_k": [1.29, 0.904, 1.38], "by_temperature_w_per_m_k": {"100 K": 0.47, "150 K": 0.753, "200 K": 0.956, "250 K": 1.1, "300 K": 1.19, "400 K": 1.31, "500 K": 1.37, "600 K": 1.41}, "notes_on_the_results": {"cautions": ["In this cell, halving or doubling the Gaussian changes the value at 100 K by 21%."]}}, "run_times": ["r²SCAN+rVV10 relaxation, perturbation theory and Allen–Feldman sums in our DFT code (100 atoms): 446 s on 16 vCPUs (AMD EPYC)."]}